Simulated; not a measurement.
{"step": "CH3CN* + O* → CH2CN* + OH*", "face": "Mo(110)", "about": "Part of a network of reactions for the thermal atomic layer deposition of Mo on itself. The slab was cut from the crystal at rev-vdW-DF2's lattice (a = 3.149 Å), and is 6.7 Å thick, with its lowest 50% of atoms held. In rev-vdW-DF2's tests of this slab with Cl, CO and an adatom, a finer k-mesh than the energies' moved an energy of adsorption by up to 0.03 eV (1.5%), a wider cell (where the site was the same) by 0.02 eV (0.8%), and more held layers by 0.02 eV (0.9%), where the percentages are of those energies' mean size. ", "method": "Plane-wave PAW DFT in our DFT code. rev-vdW-DF2 made the structures and vibrations, from starts that learned potentials proposed, and r²SCAN+rVV10, optB88-vdW and RPBE are single points on those structures. optB88-vdW is close kin to rev-vdW-DF2, so their agreement shows little, and RPBE has no dispersion, so it binds large fragments too weakly. A star marks what is adsorbed. Each fragment is alone in its cell on a clean face, where a film that grows is crowded and rough. Energies are electronic, with no zero-point energy unless they say so. The slab is Mo64, with its lowest 32 atoms held, in a cell of 1.12 nm² by 22.5 Å, with a dipole correction. Its k-mesh is 2×2 shifted for structures and 3×3 for energies, which are extrapolated from a Gaussian smearing of 0.2 eV. Each energy had a search for lower electronic states. rev-vdW-DF2's also tested for a magnet, and the other methods have spin only where it found one. Wavenumbers are with the slab held still, so by the reduced mass the stretch of a bond to one of its atoms is too low, by up to about half where that atom is much the lighter. Reactants and products are each at their lowest found, and apart, from runs that aren't among those timed here. Atoms count as bonded within 1.22 times the sum of their covalent radii plus 0.1 Å, and hollows of different stacking aren't told apart.", "search": "The learned potential PET-MAD began 18 scans and 40 guesses with the bonds half made, and refined the lowest, which it also tried at 24 other places. Another learned potential climbed from 32 copies of the lowest tops. DFT tried 4 of the lowest paths, and a lower one may exist. Moves between sites and conformers are taken to be faster than the step. One calculator jumped between all these structures, which is the likely cause of any warning on its trajectory's energy.", "known_errors": ["Against 15 barriers of small molecules on Ru, Rh, Ir and NiAl, derived from measurements (three are those of functionals that match molecular beams, one of them RPBE), the mean absolute error was 0.41 eV (46% of the mean size) in rev-vdW-DF2, 0.50 (55%) in r²SCAN+rVV10, 0.35 (39%) in optB88-vdW and 0.16 (18%) in RPBE. On average rev-vdW-DF2 put the 7 from the gas 0.56 eV (77%) too low, the 5 splittings on the surface 0.29 eV (31%) too low and the 3 recombinations 0.28 eV (22%) too high. In rev-vdW-DF2, 29 differences between them of over 0.2 eV (0.87 on average) were 58% off, and 86% had the right sign. So rev-vdW-DF2 missed our pass mark (0.2 eV and 25%, with differences under 50% off and 85% right in sign). RPBE met it. Trends between faces are barely tested. No measured case had a halogen, a precursor or a large ligand, or was on Mo or a silicide.", "A random 162 steps were searched again on PET-MAD alone, about three times as hard and from another seed. In rev-vdW-DF2 its top was over 0.1 eV lower (about 14% of a typical barrier) in 24, and that much higher in 11. Only 10 of the lower ones were converged saddles that lead to the products, and those were at most 0.5 eV lower.", "As a test of the program alone, VASP made r²SCAN+rVV10 single points on the same structures for 1099 steps of smaller fragments without spin. Its barriers differed from our DFT code's by a mean 0.004 eV (0.6% of their mean size), and by at most 0.03."], "outcome": "The top is a saddle that was converged on DFT's forces, with a negative curvature along its mode. DFT relaxations from its two sides gave the structures before and after it. Those could stop at 0.05 eV/Å, so either may be a shelf and no true minimum.", "top_above_the_reactants_eV": {"rev-vdW-DF2": 1.86, "r²SCAN+rVV10": 1.93, "optB88-vdW": 1.96, "RPBE": 2.01, "range": "0.15 eV, 8% of their mean size (0.10 eV without RPBE)"}, "reaction_energy_eV": {"rev-vdW-DF2": 1.34, "r²SCAN+rVV10": 1.35, "optB88-vdW": 1.38, "RPBE": 1.52, "range": "0.18 eV, 13% of their mean size (0.04 eV without RPBE)", "signs": "agree"}, "rates": {"about": "By transition-state theory, at kT/h over the highest in free energy of the top and the two sides, with no tunnelling, diffusion or count of equivalent paths. Where two fragments meet, a constant is per site, and is to be multiplied by both coverages. The adsorbate's atoms vibrate harmonically on a rigid slab, with imaginary modes and those under 50 cm⁻¹ raised to that, which understates the entropy of what is loosely bound.", "°C": [200, 300, 400], "forward": {"rev-vdW-DF2_zero_point_change_to_the_top_eV": -0.16, "rev-vdW-DF2_prefactor_over_the_top_at_300_°C_per_s": "4.2e+12", "log10_rate_constant_per_s": {"rev-vdW-DF2": [-5.6, -2.4, -0.1], "r²SCAN+rVV10": [-6.3, -3.0, -0.6], "optB88-vdW": [-6.6, -3.2, -0.8], "RPBE": [-7.2, -3.7, -1.2], "range": [1.6, 1.3, 1.1], "range_without_RPBE": [1.0, 0.8, 0.7]}}, "backward": {"rev-vdW-DF2_zero_point_change_to_the_top_eV": -0.13, "rev-vdW-DF2_prefactor_over_the_top_at_300_°C_per_s": "7.0e+12", "log10_rate_constant_per_s": {"rev-vdW-DF2": [8.7, 9.4, 10.0], "r²SCAN+rVV10": [8.0, 8.9, 9.5], "optB88-vdW": [8.0, 8.9, 9.5], "RPBE": [9.0, 9.7, 10.2], "range": [1.0, 0.8, 0.7], "range_without_RPBE": [0.7, 0.5, 0.5]}}}, "in_rev-vdW-DF2": {"apart": {"CH3CN*": "C to 3 Mo; N to 3 Mo", "O*": "O to 3 Mo", "CH2CN*": "C to 1 Mo; C to 3 Mo; N to 3 Mo", "OH*": "O to 3 Mo"}, "along_the_path": {"before": {"eV_against_the_top_on_the_structures_mesh": -1.78, "parting_C1–H4_Å": 1.1, "forming_H4–O7_Å": 2.72, "bonded": "C to 3 Mo; N to 3 Mo; O to 3 Mo"}, "top": {"eV_against_the_top_on_the_structures_mesh": 0.0, "parting_C1–H4_Å": 1.55, "forming_H4–O7_Å": 1.14, "bonded": "C to 1 Mo; C to 3 Mo; N to 3 Mo; O to 3 Mo"}, "after": {"eV_against_the_top_on_the_structures_mesh": -0.44, "parting_C1–H4_Å": 3.59, "forming_H4–O7_Å": 0.97, "bonded": "C to 1 Mo; C to 3 Mo; N to 3 Mo; O to 3 Mo"}}, "at_the_top": {"bonds_to_the_slab_Å": {"C1–Mo(s)": [2.46], "C5–Mo(s)": [2.18, 2.19, 2.4], "N6–Mo(s)": [2.03, 2.21, 2.26], "O7–Mo(s)": [2.06, 2.07, 2.44]}, "own_bonds_Å": {"C1–H2": 1.09, "C1–H3": 1.1, "C1–C5": 1.45, "C5–N6": 1.34, "H4–O7": 1.14}, "bader_charge_e": -2.09, "bader_charges_e": {"C1": -0.25, "H2": 0.05, "H3": 0.05, "H4": 0.46, "C5": -0.03, "N6": -1.23, "O7": -1.14}, "work_function_eV": {"clean": 4.84, "with_it": 4.61}, "d_band_centre_of_the_bonded_atoms_when_clean_eV": -0.21, "largest_move_of_a_slab_atom_Å": 0.16, "wavenumbers_cm-1": "954i 143 204 242 298 316 355 369 395 538 591 627 874 902 987 1140 1348 1374 1463 2927 3060", "structure_Å": "C1 0.00 0.00 2.53; H2 -0.83 -0.55 2.99; H3 0.62 0.55 3.27; H4 -0.23 1.45 2.03; C5 0.78 -0.70 1.53; N6 1.95 -1.33 1.37; O7 -0.11 2.42 1.44; Mo(s) -0.54 0.38 0.16; Mo(s) 2.30 0.37 0.02; Mo(s) 0.39 -2.22 0.00; Mo(s) 3.23 -2.25 0.09; Mo(s) 1.37 2.91 0.09; Mo(s) -1.50 3.04 0.04"}}, "run_times": ["a search for a fragment's poses with the learned potential PET-MAD (70 atoms): 118 s on 16 vCPUs (AMD EPYC).", "a search for a step's saddles with the learned potential PET-MAD (71 atoms): 1,205 s on 16 vCPUs (AMD EPYC).", "rev-vdW-DF2 search for a saddle and its ends in our DFT code, with the learned potential PET-MAD choosing the steps, 2 runs (71 atoms): 550 to 609 s each on 16 vCPUs (AMD EPYC).", "rev-vdW-DF2 relaxation of a slab in our DFT code (64 atoms): 29 s on 16 vCPUs (AMD EPYC).", "rev-vdW-DF2 single point on a slab in our DFT code, with a search for lower electronic states, 3 runs (64 to 71 atoms): 19 to 244 s each on 16 vCPUs (AMD EPYC).", "r²SCAN+rVV10 single point on a slab in our DFT code, with a search for lower electronic states, 2 runs (64 to 71 atoms): 123 to 146 s each on 16 vCPUs (AMD EPYC).", "optB88-vdW single point on a slab in our DFT code, with a search for lower electronic states, 2 runs (64 to 71 atoms): 37 to 45 s each on 16 vCPUs (AMD EPYC).", "RPBE single point on a slab in our DFT code, with a search for lower electronic states, 2 runs (64 to 71 atoms): 32 to 44 s each on 16 vCPUs (AMD EPYC).", "searches for saddles and their ends with a learned potential, and not DFT (71 atoms): 16 s on one shared H100.", "rev-vdW-DF2 force constants of an adsorbate by finite differences in our DFT code, 2 runs (71 atoms): 284 to 365 s each on 16 vCPUs (AMD EPYC)."]}